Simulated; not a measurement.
{"material": "amorphous SiO₂/largely crystalline HfO₂ with an oxide layer of 50% Mg and 50% Po, at 10.9×10¹⁴ cations/cm²", "family": "thinner and thicker dipole layers between amorphous silica and largely crystalline hafnia", "design": {"dopant": "Mg", "codopant": "Po", "share": 50, "cations": 12}, "added_cations_1e14_per_cm2": {"Mg": 5.44, "Po": 5.44}, "method": "Learned potentials made this structure. NEP89 quenched the two films, and PET-MAD relaxed them, and then, with every mass set to 25 u, melted the middle of the stack at 5000 K, held it at 3200 K for 4.5 ps, cooled it to 1400 K in 9 ps and then to 100 K, and relaxed it. r²SCAN at 500 eV (PAW, Γ point, dipole correction) then relaxed it for up to 12 steps, towards 0.12 eV/Å. Atoms tagged 0 stayed where the potentials put them, and those tagged 2 moved as one body. The undoped stacks' and crystalline oxides' values were calculated beforehand in the DFT code, with the same PAW files. A threshold shift is the vacuum step of a blank, which is the same stack with a layer of HfO₂, less this stack's. The blank's layer has as many cations as this one. What HSE06 adds to the blank is taken from a blank with eight. No cell was tested for whether bonds still join the silica to the hafnia.", "check_against_measurements": "At this dose the method failed its check. With La, Al and Y, mean shifts from the blank were 0.37 V off, where predicting no shift gives 0.29, though the three came out in the measured order. From the stack with no layer, which wasn't the check's zero, they were 0.20 V off. The measured values were interpolated or scaled from other doses, and the other elements and quantities are unchecked at this one. Measured with Mg alone, in other stacks: −0.2 V (Ritzenthaler et al., ICICDT 2015) and −0.5 V (Sato et al., VLSI Symposium 2008), both at unknown doses. No measured shift was compared for Po.", "limits": "There is no silicon channel, gate metal or fixed charge, and the layer was put at the interface by hand. The potentials have no explicit long-range electrostatics. PET-MAD's energies favour large dipoles more than r²SCAN's do, so it probably exaggerates differences between layers. The slab's free faces can set its gap. The melt's height is fixed by an assumed volume for each oxide, which the added thickness mostly repeats.", "note": "This is one small glass. Its step scatters from glass to glass by 0.6 to 1.2 V, depending on the layer, so only the mean of many is a prediction. A state's shares are as the DFT code divides it among the atoms, and another division would give other shares.", "zero_of_the_shifts": "The blank only adds HfO₂ to HfO₂, which should shift nothing, yet its vacuum step lies 0.41 ± 0.05 V from that of the stack with no layer, for an unknown cause. So the zero of these shifts is unsure by about that much, and those from the blank were mostly more negative than the measured ones.", "threshold_shift_of_all_cells_V": {"mean": -0.661, "standard_error": 0.072, "cells": 127, "mean_from_the_stack_with_no_layer": -0.252}, "r2SCAN": {"vacuum_step_hafnia_less_silica_eV": -0.834, "slab_gap_eV": 2.681, "highest_filled_state_shares": {"Si": 0.0, "O": 0.94, "Hf": 0.05, "Po": 0.0, "Mg": 0.0}, "lowest_empty_state_shares": {"Si": 0.04, "O": 0.47, "Hf": 0.0, "Po": 0.49, "Mg": 0.0}, "threshold_shift_V": -0.212, "largest_force_left_eV_per_angstrom": 0.406, "dopants": {"Mg": {"effective_coordination_number": 4.36, "oxygen_bond_angstrom": 2.013, "share_of_its_oxygens_on_Si": 0.56, "share_of_its_oxygens_on_Hf": 0.44}, "Po": {"effective_coordination_number": 3.74, "oxygen_bond_angstrom": 2.108, "share_of_its_oxygens_on_Si": 0.39, "share_of_its_oxygens_on_Hf": 0.52}}, "Si_O_Si_bridges": 37, "oxygens_on_one_Si": 22, "O_O_bonds": 0}, "structure_from_the_learned_potentials": {"cell_angstrom": [10.5, 10.5, 30.0], "elements": "Si O O Si Si Si Si O O Si Si O Si O O O O O O Si O O Si O O O O Si O Si O Si O O O O O O Si O O O Si O Si O Si Si O Si O Si Si O O Si O O O O O O O Si O Si O O O O O O O O O Hf Hf Hf O O O Hf O Hf O Hf O Hf Hf Hf O O O Hf O O Hf Hf O O Hf Hf O O O Hf O O Hf O O Hf O O O O O Hf Hf O O Hf O O Hf O O Hf Hf O O O O O O O O O O O Hf O O O O O O O Po Mg Mg O Po Mg Po Mg Po O O O O O O Po O Mg Mg O O O O O Po O", "tags": "000110000011010101110110011001011111011101001111100011011110010010101010121212222212222122112112112121211122111211212122112212222111211211211122111111111111111111111111111111", "positions_angstrom": [[0.76, 0.581, 5.942], [4.452, 4.374, 8.108], [8.65, 3.185, 6.831], [1.146, 1.484, 19.482], [9.312, 2.609, 12.0], [4.683, 7.5, 6.641], [5.706, 1.906, 6.034], [0.191, 9.733, 6.648], [2.17, 0.05, 5.289], [8.631, 1.666, 6.242], [6.305, 6.873, 10.651], [2.553, 5.799, 9.327], [9.533, 9.768, 7.791], [8.108, 9.784, 10.716], [4.379, 6.017, 6.028], [9.62, 1.795, 10.621], [1.183, 1.844, 6.867], [1.575, 1.16, 10.374], [9.957, 4.124, 12.012], [9.126, 8.951, 11.719], [5.341, 3.475, 5.77], [5.801, 10.122, 9.261], [6.498, 1.766, 12.718], [3.704, 10.429, 7.544], [3.813, 7.754, 7.997], [0.91, 7.062, 15.46], [7.69, 2.69, 12.09], [9.352, 4.511, 7.435], [2.787, 3.875, 6.131], [8.418, 5.016, 15.644], [4.206, 8.718, 5.651], [4.284, 6.369, 14.324], [10.341, 10.062, 9.15], [6.022, 0.595, 11.701], [9.904, 1.708, 13.241], [10.476, 9.986, 11.684], [7.197, 1.58, 5.492], [6.043, 8.397, 11.243], [3.225, 4.303, 9.233], [6.947, 5.89, 11.68], [8.646, 0.603, 7.484], [3.294, 3.564, 10.702], [1.56, 3.396, 7.078], [2.054, 3.38, 8.624], [3.523, 7.127, 9.496], [0.999, 1.525, 17.843], [2.44, 7.608, 12.229], [2.93, 1.931, 10.869], [1.315, 0.035, 15.05], [7.62, 7.162, 7.79], [9.89, 1.242, 5.249], [4.726, 0.668, 8.574], [6.478, 9.87, 10.719], [2.869, 1.622, 12.454], [8.622, 8.436, 7.787], [0.096, 0.538, 10.386], [7.217, 6.929, 9.31], [4.022, 1.34, 9.835], [7.783, 6.998, 18.46], [9.582, 4.357, 9.031], [0.354, 4.46, 6.799], [3.784, 7.014, 12.915], [4.675, 0.869, 5.314], [4.265, 4.461, 6.483], [8.522, 8.885, 13.205], [3.661, 10.243, 5.919], [2.82, 8.054, 10.642], [8.454, 5.859, 7.206], [5.435, 2.908, 13.171], [5.608, 1.663, 7.651], [4.836, 6.417, 10.102], [6.298, 7.531, 6.903], [7.63, 9.152, 16.014], [6.673, 1.508, 24.749], [4.942, 8.516, 21.071], [5.235, 1.507, 23.223], [6.326, 1.551, 19.555], [10.49, 5.002, 23.219], [6.347, 10.256, 22.936], [9.118, 5.001, 24.687], [3.821, 6.762, 22.744], [10.485, 1.506, 23.22], [1.945, 4.872, 17.186], [5.232, 8.508, 23.229], [3.819, 10.26, 22.741], [7.82, 10.255, 24.321], [9.079, 3.247, 22.736], [3.861, 6.761, 20.496], [7.823, 6.755, 24.322], [7.823, 3.252, 24.319], [9.614, 9.413, 18.834], [5.884, 6.387, 14.254], [3.861, 8.512, 24.701], [1.109, 5.151, 19.209], [1.34, 6.398, 12.143], [9.073, 6.757, 22.737], [2.253, 1.306, 16.262], [8.587, 9.961, 20.531], [1.421, 8.507, 24.748], [10.374, 6.76, 19.086], [2.57, 6.757, 24.326], [6.507, 4.975, 18.677], [6.356, 3.255, 22.928], [10.37, 1.591, 20.556], [5.036, 6.352, 18.83], [3.864, 3.447, 20.691], [1.106, 3.254, 22.928], [6.678, 5.003, 24.749], [8.98, 3.297, 20.507], [7.777, 1.432, 20.943], [8.554, 1.765, 16.209], [2.572, 3.255, 24.322], [3.722, 7.205, 15.659], [2.502, 8.366, 20.792], [1.099, 6.757, 22.935], [7.052, 10.219, 19.075], [1.097, 10.258, 22.935], [8.872, 6.786, 20.587], [2.568, 10.258, 24.325], [9.113, 8.507, 24.692], [1.719, 2.764, 15.038], [3.658, 10.027, 20.718], [3.863, 1.507, 24.697], [3.828, 3.253, 22.74], [2.112, 8.623, 15.589], [6.348, 6.758, 22.938], [1.426, 5.004, 24.748], [10.484, 8.508, 23.221], [5.239, 5.004, 23.224], [7.686, 8.311, 20.948], [7.729, 4.563, 17.055], [7.756, 5.062, 20.342], [9.069, 10.258, 22.734], [5.007, 5.102, 21.188], [4.815, 1.485, 21.098], [6.673, 8.506, 24.751], [2.464, 6.86, 18.843], [5.275, 3.366, 19.292], [1.42, 1.51, 24.75], [2.565, 5.053, 20.586], [1.08, 8.508, 19.321], [10.268, 5.022, 21.086], [3.867, 5.006, 24.693], [9.113, 1.502, 24.694], [9.913, 4.407, 16.0], [9.451, 7.498, 11.087], [8.459, 6.618, 15.478], [10.23, 3.714, 18.923], [9.009, 7.996, 17.199], [3.485, 2.954, 13.819], [7.362, 7.708, 14.289], [5.995, 1.3, 17.345], [10.418, 5.665, 10.68], [3.693, 5.977, 17.362], [1.284, 4.959, 15.239], [9.226, 3.056, 17.437], [5.908, 2.91, 15.934], [3.634, 10.09, 16.341], [3.629, 4.872, 14.425], [1.371, 8.937, 17.377], [10.265, 8.51, 21.086], [7.014, 0.978, 14.072], [7.747, 2.895, 18.904], [5.494, 9.796, 17.4], [1.784, 0.013, 19.843], [6.509, 4.728, 13.069], [1.442, 0.237, 13.067], [4.064, 2.146, 15.575], [7.712, 4.248, 14.461], [2.056, 8.838, 13.221], [4.474, 0.086, 18.978], [5.146, 4.484, 16.973], [8.88, 0.463, 14.793], [2.262, 2.599, 19.836]]}, "structure_after_r2SCAN": {"cell_angstrom": [10.5, 10.5, 30.0], "elements": "Si O O Si Si Si Si O O Si Si O Si O O O O O O Si O O Si O O O O Si O Si O Si O O O O O O Si O O O Si O Si O Si Si O Si O Si Si O O Si O O O O O O O Si O Si O O O O O O O O O Hf Hf Hf O O O Hf O Hf O Hf O Hf Hf Hf O O O Hf O O Hf Hf O O Hf Hf O O O Hf O O Hf O O Hf O O O O O Hf Hf O O Hf O O Hf O O Hf Hf O O O O O O O O O O O Hf O O O O O O O Po Mg Mg O Po Mg Po Mg Po O O O O O O Po O Mg Mg O O O O O Po O", "tags": "000110000011010101110110011001011111011101001111100011011110010010101010121212222212222122112112112121211122111211212122112212222111211211211122111111111111111111111111111111", "positions_angstrom": [[0.76, 0.581, 5.942], [4.452, 4.374, 8.108], [8.65, 3.185, 6.831], [1.605, 1.45, 19.32], [9.417, 2.582, 11.906], [4.683, 7.5, 6.641], [5.706, 1.906, 6.034], [0.191, 9.733, 6.648], [2.17, 0.05, 5.289], [8.631, 1.666, 6.242], [6.296, 6.819, 10.627], [2.537, 5.791, 9.297], [9.533, 9.768, 7.791], [8.122, 9.664, 10.599], [4.379, 6.017, 6.028], [9.642, 1.765, 10.505], [1.183, 1.844, 6.867], [1.598, 1.111, 10.575], [10.032, 4.106, 11.922], [9.167, 8.794, 11.547], [5.341, 3.475, 5.77], [5.775, 10.112, 9.269], [6.644, 1.696, 12.734], [3.704, 10.429, 7.544], [3.813, 7.754, 7.997], [1.132, 7.052, 15.277], [7.792, 2.659, 12.056], [9.352, 4.511, 7.435], [2.787, 3.875, 6.131], [8.615, 4.89, 15.639], [4.206, 8.718, 5.651], [4.451, 6.34, 14.158], [10.419, 10.06, 9.103], [6.131, 0.547, 11.702], [10.112, 1.673, 13.07], [10.458, 9.888, 11.614], [7.197, 1.58, 5.492], [6.028, 8.344, 11.216], [3.234, 4.3, 9.225], [6.997, 5.796, 11.576], [8.646, 0.603, 7.484], [3.282, 3.582, 10.705], [1.56, 3.396, 7.078], [2.054, 3.38, 8.624], [3.538, 7.104, 9.466], [1.284, 1.499, 17.707], [2.526, 7.593, 12.147], [2.989, 1.942, 10.903], [1.404, 0.027, 14.887], [7.62, 7.162, 7.79], [9.89, 1.242, 5.249], [4.726, 0.668, 8.574], [6.497, 9.808, 10.696], [3.073, 1.617, 12.467], [8.622, 8.436, 7.787], [0.114, 0.491, 10.379], [7.191, 6.932, 9.289], [4.006, 1.371, 9.802], [8.156, 6.898, 18.307], [9.582, 4.357, 9.031], [0.354, 4.46, 6.799], [3.902, 6.999, 12.778], [4.675, 0.869, 5.314], [4.265, 4.461, 6.483], [8.593, 8.598, 13.012], [3.661, 10.243, 5.919], [2.846, 8.066, 10.57], [8.454, 5.859, 7.206], [5.596, 2.844, 13.211], [5.608, 1.663, 7.651], [4.825, 6.354, 10.078], [6.298, 7.531, 6.903], [7.997, 9.067, 15.824], [7.189, 1.459, 24.47], [5.374, 8.503, 20.788], [5.751, 1.458, 22.944], [6.876, 1.441, 19.297], [11.007, 4.953, 22.94], [6.864, 10.207, 22.658], [9.634, 4.952, 24.408], [4.338, 6.713, 22.465], [11.001, 1.457, 22.942], [2.231, 4.938, 16.983], [5.749, 8.459, 22.95], [4.336, 10.211, 22.462], [8.337, 10.206, 24.042], [9.596, 3.198, 22.457], [4.239, 6.777, 20.285], [8.339, 6.705, 24.043], [8.34, 3.202, 24.04], [9.96, 9.358, 18.606], [6.051, 6.285, 14.108], [4.378, 8.463, 24.422], [1.5, 5.138, 19.026], [1.411, 6.407, 12.102], [9.589, 6.708, 22.458], [2.45, 1.256, 16.097], [8.957, 9.84, 20.343], [1.937, 8.458, 24.47], [10.742, 6.738, 18.8], [3.087, 6.708, 24.047], [6.749, 5.18, 18.605], [6.872, 3.206, 22.649], [10.925, 1.608, 20.478], [5.37, 6.597, 18.574], [4.411, 3.372, 20.393], [1.623, 3.205, 22.649], [7.195, 4.954, 24.47], [9.461, 3.182, 20.264], [8.211, 1.298, 20.8], [9.176, 1.515, 16.029], [3.088, 3.205, 24.044], [3.944, 7.234, 15.463], [2.908, 8.355, 20.614], [1.616, 6.707, 22.656], [7.38, 10.072, 18.849], [1.614, 10.208, 22.656], [9.299, 6.677, 20.352], [3.084, 10.209, 24.046], [9.63, 8.458, 24.413], [1.885, 2.754, 14.916], [4.094, 10.003, 20.472], [4.38, 1.458, 24.419], [4.345, 3.204, 22.461], [2.333, 8.633, 15.349], [6.864, 6.708, 22.659], [1.943, 4.955, 24.47], [11.001, 8.458, 22.942], [5.756, 4.955, 22.946], [8.098, 8.19, 20.761], [7.901, 4.375, 17.018], [8.228, 4.917, 20.068], [9.586, 10.208, 22.456], [5.56, 5.096, 20.795], [5.311, 1.427, 20.807], [7.19, 8.457, 24.473], [2.807, 6.882, 18.668], [5.868, 3.29, 18.984], [1.937, 1.461, 24.471], [3.082, 4.957, 20.276], [1.475, 8.497, 19.12], [10.759, 5.028, 20.819], [4.383, 4.956, 24.415], [9.63, 1.452, 24.415], [10.135, 4.35, 15.924], [9.585, 7.422, 10.769], [8.64, 6.482, 15.445], [10.746, 3.649, 18.719], [9.386, 7.936, 17.05], [3.669, 2.935, 13.817], [7.551, 7.575, 14.262], [6.43, 1.258, 17.081], [10.561, 5.594, 10.588], [3.951, 6.088, 17.165], [1.492, 4.938, 15.092], [9.756, 2.83, 17.257], [6.067, 3.049, 15.917], [3.886, 10.094, 15.998], [3.738, 4.872, 14.282], [1.686, 8.941, 17.163], [10.68, 8.449, 20.817], [7.229, 0.926, 14.049], [8.47, 2.483, 18.669], [5.761, 9.83, 17.098], [2.181, -0.052, 19.614], [6.742, 4.605, 12.979], [1.56, 0.28, 12.904], [4.227, 2.247, 15.652], [7.885, 4.132, 14.442], [2.192, 8.867, 13.09], [4.743, 0.006, 18.642], [5.336, 4.681, 16.856], [9.146, 0.292, 14.579], [2.843, 2.455, 19.582]]}, "run_times": ["melt and quench of 2 cells with the learned potential PET-MAD, 64 runs (174 atoms): 2,159 to 5,844 s each on 4 vCPUs (AMD EPYC, Intel Xeon).", "r²SCAN relaxation, 128 runs (174 atoms): 508 to 2,954 s each on 16 vCPUs (AMD EPYC, Intel Xeon).", "HSE06 single point, 4 runs (174 atoms): 959 to 1,443 s each on 16 vCPUs (AMD EPYC)."]}